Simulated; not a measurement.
{"formula": "Ag4SbSe5", "space_group": "I4/m", "property": "Bader charges", "method": {"name": "r²SCAN, with Bader's analysis of the density", "program": "our DFT code", "known_error": "In our tests on over 100 crystals, our DFT code's and VASP's mean charges of an element differed by 0.01 e in the median, and by about 0.3 e at most, in perchlorates, where our DFT code's match a calculation with all the electrons."}, "notes": ["A Bader charge is not an oxidation state: in a salt it's usually smaller, and in an alloy it also counts how the atoms share the space.", "Our own script averages the atoms' charges, and gives any maximum of the density on a bond between two like atoms of a non-metal or metalloid to those atoms.", "Electrons between the atoms, as in an electride, count as an atom's unless the density has a maximum there.", "The values leave out spin–orbit coupling."], "structure": {"cell": {"a": 8.867, "c": 5.528}, "sites": [["Ag", "8h", 0.2049, 0.3936, 0], ["Sb", "2a", 0, 0, 0], ["Se", "2b", 0, 0, 0.5], ["Se", "8h", 0.0864, 0.7004, 0]], "relaxed_in": "r²SCAN", "starting_structure": "a calculated one from the Alexandria database"}, "values": {"mean_charges_e": {"Ag": 0.42, "Sb": 1.08, "Se": -0.55}, "mean_basin_volumes_Å3": {"Ag": 18.6, "Sb": 19.8, "Se": 24.7}}, "ground_state": {"method": "r²SCAN", "program": "our DFT code", "energy_above_hull_meV_per_atom": 27, "magnetic_order": "none"}, "run_times": {"this_property": ["Our DFT code, r²SCAN single point with Bader charges (10 atoms, 384 k-points): 28 s on 4 vCPUs (AMD EPYC)."]}}